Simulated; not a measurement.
{"formula": "Ag5Sn3", "space_group": "Cmcm", "property": "electric field gradients and quadrupole couplings", "method": {"name": "r²SCAN", "program": "dft", "known_error": "In our tests on 74 crystals, 83 quadrupole couplings of various elements lay typically 10% from the measured ones, and within 25% four times in five, though small ones can be far off."}, "notes": ["The gradients are for atoms at rest. Vzz is the tensor's principal value of largest size. A site's number counts its element's sites in the structure's order.", "Spin–orbit coupling is left out, which can move the gradients at and beside Sn. In our tests it moved some heavy elements' by next to nothing, and Bi's in Bi₂Se₃ by over half.", "The remaining notes are on the crystal's structure and ground state.", "r²SCAN puts grey tin, the reference for Sn, about 0.1 eV per atom too far below white tin, the metal (against the real difference in Mehl et al., arXiv:2010.07168). So a metal's formation energy can be about 0.1 eV too high for each Sn atom, as our fit to measured intermetallics also finds, with a wide scatter. That changes its energy above the hull only where elemental Sn is a competing phase."], "caution": "Some of these results are doubtful; see the notes after them.", "structure": {"cell": {"a": 9.079, "b": 6.989, "c": 10.484}, "sites": [["Ag", "4c", 0, 0.0257, 0.25], ["Ag", "8f", 0, 0.3174, 0.0557], ["Ag", "8g", 0.2254, 0.3181, 0.25], ["Sn", "4c", 0, 0.619, 0.25], ["Sn", "8e", 0.2044, 0, 0]], "relaxed_in": "r²SCAN", "starting_structure": "a calculated one from the Alexandria database"}, "values": {"sites": {"Ag1": {"Vzz_1e21_V_per_m2": 2.55, "asymmetry": 0.47, "Vzz_axis": "along c"}, "Ag2": {"Vzz_1e21_V_per_m2": 3.42, "asymmetry": 0.72, "Vzz_axis": "at 89° to its shortest bond (to Ag)"}, "Ag3": {"Vzz_1e21_V_per_m2": -3.59, "asymmetry": 0.51, "Vzz_axis": "along a"}, "Sn1": {"Vzz_1e21_V_per_m2": 13.1, "asymmetry": 0.21}, "Sn2": {"Vzz_1e21_V_per_m2": 4.59, "asymmetry": 0.07}}}, "ground_state": {"method": "r²SCAN", "program": "dft", "energy_above_hull_meV_per_atom": 115, "magnetic_order": "none"}, "notes_on_the_results": {"notes": ["At Ag2, a coarser mesh of k-points changes the gradient by 7%.", "By Löwdin's projections, Ag1's d orbitals hold 9.84 electrons, and dxy + dx²−y² − (dxz + dyz)/2 − dz² is −0.01, with z along the axis of Vzz; Ag2's d orbitals hold 9.80 electrons, and dxy + dx²−y² − (dxz + dyz)/2 − dz² is −0.01, with z along the axis of Vzz; Ag3's d orbitals hold 9.82 electrons, and dxy + dx²−y² − (dxz + dyz)/2 − dz² is +0.01, with z along the axis of Vzz. These counts move charge from anions to cations, so they compare only between sites with like neighbours, and to about 0.03 electron. A positive imbalance makes Vzz more positive, but uneven p orbitals, which aren't counted, often outweigh it.", "At Sn1 and Sn2, a coarser mesh of k-points may change the gradient by up to a quarter, or by 0.04 × 10²¹ V/m² where it is small."]}, "run_times": {"this_property": ["r²SCAN single point with electric field gradients, 2 runs (16 atoms): 26 s (576 k-points) and 28 s (288 k-points) on 16 vCPUs (Intel Xeon).", "r²SCAN single point (16 atoms, 288 k-points): 29 s on 16 vCPUs (Intel Xeon).", "Together these used 22 vCPU-minutes."]}}